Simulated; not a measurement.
{"formula": "SrInF5", "space_group": "C2/c", "property": "Seebeck coefficient against doping and temperature", "of": {"carriers": "holes"}, "method": {"name": "Boltzmann equation at a constant relaxation time, on HSE06's bands with spin–orbit coupling", "program": "The DFT code and BoltzTraP2 26.3.1", "known_error": "In our only tests with gaps over 1 eV in r²SCAN, on three oxides and TiCoSb, whose gaps reach 2.2 eV, it fell short of all 14 measured coefficients, typically by a third. Our tests had bands that were fitted to HSE06's levels at fewer k-points."}, "notes": ["Each mass is that of one parabolic band with as many holes and the same conductivity or Seebeck coefficient.", "While one sign of carrier conducts, the coefficient depends on how the relaxation time changes with energy, and not on its length. The second set of values has scattering in proportion to the density of states, which in doped crystals missed measurements by more, nearly always falling short, and sometimes had the wrong sign.", "Doping only moves the Fermi level in the static crystal's bands, which is crude at 10²¹ per cm³. Phonon drag and polarons are left out, and whether the crystal can be so doped or so heated isn't calculated.", "The remaining notes are on the crystal's structure and ground state.", "The gap of a halide in r²SCAN is typically 25 to 35% too narrow, by our tests."], "caution": "Some of these results are doubtful; see the notes after them.", "values": {"net_doping_per_cm3": [1e+18, 1e+19, 1e+20, 1e+21], "seebeck_coefficient_microvolt_per_K": {"300 K": [718, 520, 321, 122], "600 K": [780, 582, 384, 186], "900 K": [826, 628, 430, 232]}, "seebeck_coefficient_with_scattering_by_density_of_states_microvolt_per_K": {"300 K": [694, 495, 296, 93], "600 K": [750, 551, 352, 152], "900 K": [793, 595, 396, 197]}, "seebeck_coefficient_by_axis_microvolt_per_K": {"best conducting": {"300 K": [719, 520, 321, 120], "600 K": [777, 579, 380, 182], "900 K": [823, 624, 426, 229]}, "second": {"300 K": [715, 517, 319, 124], "600 K": [782, 584, 385, 189], "900 K": [827, 629, 431, 233]}, "third": {"300 K": [766, 568, 372, 194], "600 K": [856, 658, 460, 264], "900 K": [897, 699, 501, 303]}}, "conductivity_over_relaxation_time_1e18_per_ohm_m_s": {"300 K": [0.015, 0.15, 1.5, 13], "600 K": [0.008, 0.08, 0.79, 6.9], "900 K": [0.0046, 0.046, 0.46, 4.1]}, "conductivity_over_relaxation_time_by_axis_1e18_per_ohm_m_s": {"best conducting": {"300 K": [0.033, 0.33, 3.3, 28], "600 K": [0.018, 0.18, 1.7, 15], "900 K": [0.0099, 0.099, 0.98, 8.9]}, "second": {"300 K": [0.011, 0.11, 1.1, 9.1], "600 K": [0.0059, 0.059, 0.59, 5.1], "900 K": [0.0034, 0.034, 0.34, 3.1]}, "third": {"300 K": [0.00059, 0.0059, 0.059, 0.6], "600 K": [0.00055, 0.0055, 0.055, 0.54], "900 K": [0.00045, 0.0045, 0.045, 0.44]}}, "fermi_level_below_the_valence_band_top_eV": {"300 K": [-0.16, -0.1, -0.04, 0.03], "600 K": [-0.39, -0.27, -0.15, -0.02], "900 K": [-0.64, -0.46, -0.28, -0.1]}, "conductivity_mass_in_electron_masses": {"300 K": [1.9, 1.9, 1.9, 2.2], "600 K": [3.5, 3.5, 3.6, 4.1], "900 K": [6.1, 6.1, 6.2, 6.8]}, "seebeck_mass_in_electron_masses": {"300 K": [5.7, 5.7, 5.6, 4.6], "600 K": [4.6, 4.6, 4.6, 4.3], "900 K": [4.4, 4.4, 4.4, 4.2]}, "highest_power_factor_over_relaxation_time_1e10_W_per_m_K2_s": {"300 K": 23, "600 K": 24, "900 K": 22}, "doping_at_that_power_factor_per_cm3": {"300 K": 5e+20, "600 K": 9e+20, "900 K": 1e+21}, "seebeck_coefficient_at_that_power_factor_microvolt_per_K": {"300 K": 189, "600 K": 196, "900 K": 232}, "gap_of_these_bands_eV": 7.33}, "structure": {"cell": {"a": 9.679, "b": 6.948, "c": 8.185, "beta": 115.09}, "sites": [["Sr", "4e", 0, 0.4575, 0.25], ["In", "4a", 0, 0, 0], ["F", "4e", 0, 0.0839, 0.25], ["F", "8f", 0.0089, 0.2977, 0.9716], ["F", "8f", 0.2307, 0.0175, 0.6183]], "relaxed_in": "r²SCAN", "starting_structure": "a calculated one from the Alexandria database"}, "ground_state": {"method": "r²SCAN", "program": "dft", "energy_above_hull_meV_per_atom": 47, "magnetic_order": "none"}, "notes_on_the_results": {"notes": ["HSE06's levels were calculated at every k-point. A rough fit to them, from r²SCAN's bands, served only to choose the first of those k-points.", "The bands have a gap of 7.33 eV, against a gap of 5.99 eV in r²SCAN with spin–orbit coupling.", "Within 0.3 eV of their top, the valence bands have maxima at the zone-boundary point k = (0.5, 0.5, 0) (one valley), at Γ (one valley, 0.14 eV lower) and at Γ (one valley, 0.17 eV lower). Here k is in the reciprocal axes of the conventional cell. Valleys with a barrier of under 15 meV between them count as one. Where two bands cross, the interpolation can make the crossing look like a valley.", "The sums count the calculated bands' states within 1.2 eV of the band edges, with BoltzTraP2's limit on the Fermi function's argument (fd._FD_XMAX) set to 60. For the second set, our script finds the mean squared velocity at each energy in bins of 0.005 meV, on up to eight randomly shifted k-meshes.", "BoltzTraP2 interpolated the bands from 233 k-points that symmetry leaves distinct, and misses further points near the edges by about 3 meV. As a check, the sums were repeated with those further points in the interpolation, with other random shifts. That changes the given tables of Seebeck coefficients and conductivities by 4% or less, with a coefficient's size taken as at least 86 μV/K and at most 500.", "The values without an axis are for grains of all orientations side by side. In so low a symmetry the axes are the conductivity's principal ones, which are found anew at each doping and temperature. It can conduct under 5% as well along the third as it does at best, so the coefficient there is of little use.", "The highest power factor is sought among the dopings of 10¹⁷ to 10²¹ per cm³ that give the coefficient the carriers' own sign, and leave the Fermi level within 0.5 eV of the gap. At 900 K it is still rising at one of those limits."]}, "run_times": {"this_property": ["r²SCAN+SOC single point with band energies, 6 runs (14 atoms, 45 k-points): from 10 s (bands at 5 k-points) to 45 s (bands at 107 k-points) on 16 vCPUs (AMD EPYC), summing to 2.8 min.", "Gaussian-process model of a hybrid's correction to the bands, 5 runs: 2 to 4 s each on 4 vCPUs (AMD EPYC), summing to 14 s.", "HSE06+SOC single point with band energies, 4 runs (14 atoms, 16 k-points, light settings): from 74 s (bands at 12 k-points) to 93 s (bands at 18 k-points) on 16 vCPUs (AMD EPYC), summing to 5.5 min.", "HSE06+SOC single point with band energies, 4 runs (14 atoms, 16 k-points, light settings): from 8.6 min (bands at 59 k-points) to 27 min (bands at 119 k-points) on 16 vCPUs (Intel Xeon), summing to 64 min.", "BoltzTraP2, band interpolation and Boltzmann transport, 2 runs (14 atoms, 20 bands): 76 s (233 irreducible k-points) and 77 s (273 irreducible k-points) on 4 vCPUs (Intel Xeon).", "BoltzTraP2, band interpolation and search for valleys (14 atoms, 20 bands, 233 irreducible k-points): 4 s on 4 vCPUs (Intel Xeon).", "Together these used 20 vCPU-hours."]}}